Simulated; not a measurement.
{"formula": "YSc2In3Se6", "space_group": "C2/m", "property": "relaxed structure and formation energy", "method": {"name": "r²SCAN+rVV10", "program": "dft", "known_error": "On compounds with a large volume per atom in our tests, it missed measured formation enthalpies by 0.06 eV per atom and volumes by 1.7% on average. Its competing phases and elements may have used any of our builds. Put on one zero, their energies agreed within 0.13 meV per atom in nine of ten, but about one magnetic run in fifty ended in another state."}, "notes": ["A learned potential took the relaxation's first steps, and DFT finished it. No distortion of lower symmetry was looked for, except any that an order of spins or orbitals brings, so the crystal may be unstable against one.", "The hull is built from a list of measured and predicted phases of these elements, in the same method. Most of those were relaxed by a learned potential and then loosely by DFT, which in a few left the potential's cell as it was.", "In our tests the cohesive energies of 22 transition metals missed by 0.4 eV per atom on average, and a compound carries its elements' errors in proportion.", "A label such as In1 counts that element's sites, in the structure's order.", "Our list of phases has no other structure of this formula, so none was compared."], "caution": "Some of these results are doubtful; see the notes after them.", "values": {"formation_energy_eV_per_atom": -1.403, "energy_above_hull_meV_per_atom": 40, "cohesive_energy_eV_per_atom": 4.48, "band_gap_eV": 0.44, "gap_is_direct": false, "least_direct_gap_eV": 0.94, "density_g_per_cm3": 5.31, "volume_Å3_per_atom": 26.0, "magnetic_order": "none", "dimensions_of_bonding": 3, "is_polar": false, "nearest_neighbours_Å": {"Sc–Se": 2.72, "Y–Se": 2.83, "In–Se": 3.17}, "neighbours": {"Y": "6 Se (2 at 2.83 and 4 at 2.85 Å) [YSe₆ octahedron, angles 87 to 93°]", "Sc": "6 Se (2 at 2.72 and 4 at 2.74 Å) [ScSe₆ octahedron]", "In1": "6 Se (2 at 3.17 and 4 at 3.24 Å) [InSe₆ octahedron, angles 75 to 105°]", "In2": "6 Se (2 at 3.18 and 4 at 3.24 Å) [InSe₆ octahedron, angles 75 to 107°]", "Se1": "2 Sc at 2.72 Å, 1 Y at 2.83 Å and 3 In (1 at 3.17 and 2 at 3.24 Å)", "Se2": "2 Sc at 2.74 Å, 1 Y at 2.85 Å and 3 In (1 at 3.18 and 2 at 3.24 Å)"}, "shortest_distances_of_other_pairs_Å": {"In–In": 3.87, "Y–Sc": 3.96, "Sc–Sc": 3.97}, "lowest_mixture_of_other_formulas": [{"formula": "Sc2Se3", "space_group": "Fddd", "share_of_atoms": 0.417, "formation_energy_eV_per_atom": -1.976, "structure_is_from": "the Materials Project"}, {"formula": "InSe", "space_group": "R3m", "share_of_atoms": 0.25, "formation_energy_eV_per_atom": -0.654, "structure_is_from": "the Materials Project"}, {"formula": "Y2Se3", "space_group": "Fddd", "share_of_atoms": 0.208, "formation_energy_eV_per_atom": -2.192, "structure_is_from": "the Materials Project"}, {"formula": "In", "share_of_atoms": 0.125}], "energy_above_that_mixture_meV_per_atom": 40}, "structure": {"cell": {"a": 6.879, "b": 11.895, "c": 7.959, "beta": 106.67}, "sites": [["Y", "2a", 0, 0, 0], ["Sc", "4g", 0, 0.3332, 0], ["In", "2d", 0, 0.5, 0.5], ["In", "4h", 0, 0.1625, 0.5], ["Se", "4i", 0.2799, 0, 0.7994], ["Se", "8j", 0.2414, 0.1733, 0.2053]], "relaxed_in": "r²SCAN+rVV10", "before_relaxation": {"source": "a calculated one from the Alexandria database", "space_group": "C2/m", "cell": {"a": 6.951, "b": 12.023, "c": 8.024, "beta": 106.75}, "sites": [["Y", "2a", 0, 0, 0], ["Sc", "4g", 0, 0.3331, 0], ["In", "2d", 0, 0.5, 0.5], ["In", "4h", 0, 0.1623, 0.5], ["Se", "4i", 0.28, 0, 0.8], ["Se", "8j", 0.2413, 0.1733, 0.2044]]}}, "notes_on_the_results": {"notes": ["With a gap as narrow as this crystal's, r²SCAN+rVV10 can put the wrong valley lowest, as it does in Ge.", "Through its 6 Se, Y shares edges with 6 Sc and 6 In, and corners with 6 In. Through its 6 Se, Sc shares edges with 3 Y, 3 Sc and 6 In, and corners with 6 In. Through its 6 Se, each In shares edges with 2 Y, 4 Sc and 6 In, and corners with 2 Y and 4 Sc.", "The formation energy is relative to hcp Y (ferromagnetic in r²SCAN+rVV10, unlike the real metal; the moments lower that metal by about 40 meV per Y atom), hcp Sc (ferromagnetic in r²SCAN+rVV10, unlike the real metal; the moments lower that metal by about 40 meV per Sc atom), fcc In and trigonal Se.", "No moments survive from a start with parallel spins.", "The band gap is indirect, from the zone-boundary point k = (0, 0, 0.5) to the zone-boundary point k = (0, 1, 0.5). The least direct gap lies at the zone-boundary point k = (0, 0, 0.5). Here k is in the reciprocal axes of the conventional cell.", "In r²SCAN+rVV10, a gap as narrow as this crystal's is often half the real one, or less."]}, "run_times": {"relaxation_and_ground_state": ["The learned potential PET-MAD, first guess at the structure, which DFT may not use (12 atoms): 12 s on 4 vCPUs (AMD EPYC).", "r²SCAN+rVV10 single point (12 atoms, 30 k-points, spin-polarised): 21 s on 4 vCPUs (AMD EPYC).", "r²SCAN+rVV10 single point (12 atoms, 192 k-points): 11 s on 16 vCPUs (AMD EPYC).", "r²SCAN+rVV10 relaxation, 2 runs (12 atoms): 13 s (63 k-points, 6 steps) and 13 s (160 k-points, 2 steps) on 16 vCPUs (AMD EPYC).", "r²SCAN+rVV10 single point with band energies, 2 runs (12 atoms, 84 k-points): 10 s (bands at 36 k-points) and 14 s (bands at 135 k-points) on 16 vCPUs (AMD EPYC).", "Together these used 18 vCPU-minutes."]}}